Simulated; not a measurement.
{"material": "amorphous Sb₂₁Se₆₀Te₁₉", "family": "infrared chalcogenide glasses", "design": {"base": "Se", "second": "Sb", "second_percent": 21, "third": "Te", "third_percent": 19, "fourth": null, "fourth_percent": 0}, "nominal_atomic_percent": {"Sb": 21.0, "Se": 60.0, "Te": 19.0}, "method": "One cell of this glass. A learned potential (a NEP) made a melt of about 100 atoms at 1400 K. The DFT code then cooled it on r²SCAN+rVV10's own forces, from 1200 to 300 K at 14 K/ps under 0.3 GPa, at Γ, with large-core PAW datasets, a cutoff of 300 eV, a smearing of 0.15 eV, steps of 10 fs and a loose convergence of the electrons. It then relaxed the atoms and the volume at 0 K, with its usual datasets. One cell's values scatter about the glass's. The load was chosen to bring six trial glasses near their measured densities when a learned potential cooled them. So fast a quench leaves more disorder than a real glass has, and the composition may really crystallise or unmix. The DFT code calculated the cells in r²SCAN+rVV10 at Γ, without spin. A cell counts as relaxed if no force is over 0.15 eV/Å. A learned potential proposes how the ions follow a strain or a field, and directions in which it slides are pinned. That can leave one cell's modulus a fifth too high. The moduli are Voigt's averages, an upper bound. Neighbours are counted within 0.4 Å of the sum of their covalent radii but not across four-membered rings, and their means are over the atoms. The mean bond length averages each kind of bond's median. The formation energy is from the elements' crystals, in the same build and at the same cutoff but on their own k-meshes, with no correction. The electrons' responses are plain r²SCAN's. ε∞ and the Born charges are by perturbation theory, on a shifted 2×2×2 mesh. The spectrum is the DFT code's, of independent electrons on a 2×2×2 mesh, with the empty bands raised by HSE06's shift. Tauc's line is fitted where α is 100,000 to 400,000 per cm. The index is at 1550 nm, from that spectrum alone. The index leaves out the defects' absorption, below the Tauc gap or under 0.25 eV in r²SCAN. From that cut up to the foot of the range of Tauc's fit, or to 0.2 eV above the cut if that is higher, ε₂ is capped by a curve of Tauc's form, (1 − cut/E)², which is scaled to meet the spectrum there, so that ε₂ falls to zero with no step. That shape is a choice. The cut, and the share of ε₂ that the cap keeps, are the whole glass's. A nearly gapless cell's index can be a fifth from the others'. In plain r²SCAN this cell's gap is 0.66 eV at Γ, but 0.59 eV on the spectrum's mesh, so a gap at Γ overstates its band gap.", "check_against_measurements": "None of these values has been checked against measurements.", "atoms_in_the_cell": {"Sb": 20, "Se": 59, "Te": 19}, "density_g_per_cm3": 5.067, "youngs_modulus_gpa": null, "mean_coordination": 2.388, "mean_bond_length_angstrom": 2.606, "formation_energy_ev_per_atom": -0.047, "static_dielectric_constant": 23.167, "refractive_index": 3.287, "tauc_gap_ev": 1.198, "bulk_modulus_gpa": null, "shear_modulus_gpa": null, "electronic_dielectric_constant": 11.001, "hse06_gap_between_levels_at_gamma_ev": 0.963, "failures": [], "structure_relaxed_by_dft": {"cubic_cell_side_angstrom": 14.611, "positions_angstrom": {"Sb": [[0.818, 6.304, 5.823], [6.273, 7.966, 12.689], [8.906, 6.943, 3.834], [4.642, 5.439, 4.817], [2.573, 8.722, 2.989], [8.12, 3.423, 4.819], [1.465, 3.133, 3.724], [6.008, 2.758, 12.744], [2.454, 12.682, 5.015], [13.226, 8.727, 3.244], [4.535, 1.532, 5.245], [11.865, 14.513, 7.786], [0.64, 7.316, 11.106], [0.747, 12.13, 13.399], [11.743, 7.67, 13.481], [0.055, 5.715, 1.366], [14.33, 3.898, 12.695], [6.91, 5.072, 0.826], [12.081, 3.754, 7.306], [5.937, 10.949, 3.056]], "Se": [[1.926, 2.948, 11.443], [9.506, 4.509, 2.899], [12.59, 2.008, 9.167], [6.781, 7.187, 2.318], [4.666, 9.292, 5.08], [8.517, 1.327, 2.882], [1.003, 8.773, 5.051], [8.096, 12.458, 1.932], [4.941, 2.084, 9.028], [7.667, 9.814, 4.689], [4.942, 6.299, 14.155], [10.852, 2.121, 5.734], [5.534, 0.91, 10.994], [11.773, 11.244, 8.679], [7.053, 0.684, 13.972], [1.533, 5.434, 13.678], [7.206, 9.606, 14.528], [1.141, 11.331, 10.878], [12.412, 5.428, 0.079], [7.946, 9.385, 8.962], [13.77, 9.01, 12.653], [0.015, 12.134, 5.984], [11.237, 8.749, 1.255], [5.522, 13.151, 4.442], [7.612, 5.974, 5.834], [8.777, 6.226, 13.925], [5.295, 0.846, 1.01], [11.171, 7.815, 9.426], [2.579, 13.894, 13.731], [6.915, 3.159, 8.453], [10.983, 3.286, 12.282], [3.93, 9.114, 12.088], [3.021, 1.144, 3.138], [13.016, 6.263, 3.893], [9.92, 4.392, 8.559], [13.574, 7.223, 7.445], [10.799, 9.433, 6.117], [4.175, 2.705, 0.04], [2.926, 0.112, 7.02], [2.789, 5.259, 2.837], [10.119, 0.428, 14.45], [13.382, 5.515, 10.869], [9.37, 8.813, 10.684], [3.483, 3.629, 6.312], [12.451, 14.238, 0.364], [11.919, 13.153, 10.02], [1.324, 0.884, 10.45], [5.246, 11.006, 10.03], [4.459, 12.424, 14.22], [14.035, 0.803, 4.614], [9.218, 0.301, 7.799], [0.378, 8.555, 1.313], [2.379, 11.281, 2.673], [0.034, 8.698, 8.904], [10.196, 1.044, 12.237], [9.932, 6.645, 7.838], [5.823, 3.509, 3.468], [2.913, 6.935, 7.427], [14.579, 2.831, 1.607]], "Te": [[4.413, 5.357, 10.818], [10.738, 11.018, 12.862], [13.309, 12.939, 4.018], [8.029, 11.552, 13.092], [13.878, 0.006, 12.821], [6.388, 5.71, 9.064], [8.306, 13.297, 9.569], [9.083, 4.884, 11.778], [8.183, 13.806, 4.065], [9.999, 10.798, 4.117], [3.261, 10.194, 14.293], [12.496, 2.515, 3.565], [11.867, 11.475, 0.715], [9.374, 11.213, 7.685], [0.687, 1.136, 7.961], [3.127, 12.55, 9.927], [2.116, 5.175, 9.15], [3.563, 10.767, 6.878], [5.97, 12.298, 7.873]]}}, "notes_on_the_results": {"why_null": "Values of youngs_modulus_gpa, bulk_modulus_gpa and shear_modulus_gpa that aren't known to be sound are left out."}, "run_times": ["melt and quench on a learned NEP in LAMMPS, and an anneal on PET-MAD-S 1.6, of which only 4 hot melts are used here, 6 runs (98 to 102 atoms): 971 to 1,072 s each on 4 vCPUs (AMD EPYC).", "r²SCAN+rVV10 dynamics in the DFT code, for one of a quench's four stages, 16 runs (98 to 102 atoms): 191 to 343 s each on one H100.", "r²SCAN+rVV10 relaxation, 4 runs (98 to 102 atoms): 114 to 342 s each on 8 vCPUs (AMD EPYC).", "r²SCAN optical spectrum and HSE06 levels in the DFT code, 4 runs (98 to 102 atoms): 126 to 271 s each on 16 vCPUs (AMD EPYC, Intel Xeon).", "r²SCAN+rVV10 elastic constants in the DFT code, with the ions' moves proposed by the learned potential PET-MAD-S 1.6, 4 runs (98 to 102 atoms): 218 to 568 s each on 16 vCPUs (AMD EPYC, Intel Xeon).", "r²SCAN response to a field in the DFT code, 4 runs (98 to 102 atoms): 21 to 31 s each on one H100.", "r²SCAN+rVV10 force constants in the DFT code, along moves proposed by the learned potential PET-MAD-S 1.6, 4 runs (98 to 102 atoms): 134 to 197 s each on 16 vCPUs (AMD EPYC, Intel Xeon)."]}